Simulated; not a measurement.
{"formula": "La3CuAl2O9", "space_group": "P-3m1", "property": "magnetic ground state among collinear orders", "method": {"name": "r²SCAN", "program": "dft", "known_error": "On insulators without a U in our tests, it told rightly whether a magnet has a net moment or is an antiferromagnet in 124 of 135, missed measured ordered moments by 0.4 μB on average, and gave an order to 9 of 22 that really have none. Its competing phases and elements may have used any of our builds. Put on one zero, their energies agreed within 0.13 meV per atom in nine of ten, but about one magnetic run in fifty ended in another state."}, "notes": ["The moments are spins alone, and a site's is that within a sphere whose radius is about 0.4 of its atom's shortest bond.", "A label such as O2 counts that element's sites, in the structure's order."], "caution": "Some of these results are doubtful; see the notes after them.", "structure": {"cell": {"a": 5.387, "c": 6.606}, "sites": [["La", "1a", 0, 0, 0], ["La", "2d", "1/3", "2/3", 0.3396], ["Cu", "1b", 0, 0, 0.5], ["Al", "2d", "1/3", "2/3", 0.8409], ["O", "3e", 0.5, 0, 0], ["O", "6i", 0.1701, 0.8299, 0.6707]], "relaxed_in": "r²SCAN", "starting_structure": "a calculated one from the Alexandria database"}, "values": {"magnetic_order": "antiferromagnetic", "kind_of_order_is_decided_in_this_method": true, "net_moment_μB_per_formula_unit": 0.0, "site_moments_μB": {"Cu": [1.05, -1.05], "O2": [0.12, -0.12]}, "list_of_orders": [{"order": "the ground state's order (spins opposed in 2/3 of the Cu–Cu pairs at 5.39 Å and none at 6.60 Å)", "energy_meV_per_magnetic_atom": -27}, {"order": "spins opposed in 2/3 of the Cu–Cu pairs at 5.39 Å and all at 6.60 Å", "energy_meV_per_magnetic_atom": -27}, {"order": "spins opposed in none of the Cu–Cu pairs at 5.39 Å and all at 6.60 Å", "energy_meV_per_magnetic_atom": -0.9}, {"order": "parallel spins", "energy_meV_per_magnetic_atom": 0}]}, "ground_state": {"method": "r²SCAN", "program": "dft", "energy_above_hull_meV_per_atom": 45}, "notes_on_the_results": {"notes": ["By their coarse meshes of k-points, the list's energies can be several meV off.", "Spins are opposed in 2/3 of the Cu–Cu pairs at 5.39 Å and in none at 6.61 Å. The spins form alternating (100) layers, 4.7 Å apart.", "This is the lowest state found from five collinear starts. The list's distances and energies, per Cu, are from rougher runs with fewer k-points, on the structure relaxed from parallel spins. With the two compared states relaxed and with the full k-points, this state lies 28 meV per Cu below parallel spins. The list leaves out the state without moments, which lies at +600.", "By our own fit to the orders' energies, the Cu–Cu pairs at 5.39 Å favour opposed spins, yet this order has 1/3 of them parallel. So a non-collinear order, which this search leaves out, is likely to be lower.", "Without a U, the gap in r²SCAN of a compound with moments on an open d shell can be several times too narrow."]}}